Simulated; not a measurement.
{"formula": "Na(C2H5O2N)(NO3)", "space_group": "Cc", "property": "second-order optical susceptibility", "method": {"name": "r²SCAN perturbation theory to third order, for the electrons at low frequency with the ions held", "program": "The DFT code, with our own scripts for the figures over directions", "known_error": "In our tests on 17 crystals with gaps over 1.5 eV in r²SCAN, a main entry was typically 15% from the one measured with infrared light and at worst 3 times it, in NaNO₂, and small entries were far rougher."}, "notes": ["The response has local fields but no excitons, and keeps r²SCAN's own gap, which is about 3.9 eV on its k-mesh, though a mesh can miss the band edges.", "d is half of χ⁽²⁾, in Voigt's notation with x along a, y along b and z normal to both. Symmetry, and Kleinman's at low frequency, gives the entries that aren't listed, and all change sign in the inverted crystal.", "A powder's d is Kurtz and Perry's root mean square over orientations, which ignores phase matching. The largest d is a size, without its sign.", "Miller's ratio is the powder's d over the cube of the mean linear susceptibility.", "The groups that contain hydrogen are held in one orientation here. In a real crystal such groups often turn or are disordered, which can average their share of the effect away.", "The remaining notes are on the crystal's structure and ground state.", "The gap in r²SCAN is typically 20 to 30% too narrow, by our tests."], "values": {"powder_d_pm_per_V": 0.45, "largest_d_with_pump_and_harmonic_polarised_alike_pm_per_V": 0.92, "light_polarised_for_that_d": "at θ = 45° from z and φ = 180° from x", "d_pm_per_V": {"d32": -0.43, "d31": 0.41, "d33": 0.37, "d13": -0.26, "d12": 0.25, "d11": -0.24}, "refractive_indices_for_light_polarised": {"at θ = 71° from z and φ = 0° from x": 1.417, "at θ = 19° from z and φ = 180° from x": 1.541, "along b": 1.557}, "miller_ratio_pm_per_V": 0.221}, "structure": {"cell": {"a": 14.257, "b": 5.23, "c": 9.041, "beta": 119.05}, "sites": [["Na", "4a", 0, 0.2454, 0], ["C", "4a", 0.2216, 0.3073, 0.7894], ["C", "4a", 0.2416, 0.4084, 0.2853], ["O", "4a", 0.0083, 0.0333, 0.277], ["O", "4a", 0.1835, 0.2959, 0.1479], ["O", "4a", 0.3158, 0.3088, 0.4169], ["O", "4a", 0.4831, 0.2378, 0.9551], ["O", "4a", 0.4901, 0.0542, 0.7456], ["N", "4a", 0.2855, 0.1978, 0.9607], ["N", "4a", 0.4938, 0.2529, 0.8253], ["H", "4a", 0.1369, 0.271, 0.7438], ["H", "4a", 0.2436, 0.2099, 0.7039], ["H", "4a", 0.2473, 0.2233, 0.0324], ["H", "4a", 0.2989, 0.0034, 0.9513], ["H", "4a", 0.3584, 0.2875, 1.0208]], "relaxed_in": "r²SCAN", "starting_structure": "a measured one from the Crystallography Open Database"}, "ground_state": {"method": "r²SCAN", "program": "dft", "energy_above_hull_meV_per_atom": 343, "magnetic_order": "none"}, "run_times": {"this_property": ["r²SCAN DFPT Raman tensors and χ⁽²⁾ with their ground state (30 atoms, 18 k-points, 48-point k-mesh for the density and further k-points of its own for the field's response): 45 s on 16 vCPUs (AMD EPYC)."]}}